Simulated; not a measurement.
{"formula": "VWO4", "space_group": "P-1", "property": "relaxed structure and formation energy", "method": {"name": "r²SCAN+U (U = 1 eV on V and 3 eV on W)", "program": "dft", "known_error": "On oxides and halides with a U in our tests, it missed measured formation enthalpies by 0.03 eV per atom and volumes by 1% on average. Its competing phases and elements may have used any of our builds. Put on one zero, their energies agreed within 0.13 meV per atom in nine of ten, but about one magnetic run in fifty ended in another state."}, "notes": ["A learned potential took the relaxation's first steps, and DFT finished it. No distortion of lower symmetry was looked for, except any that an order of spins or orbitals brings, so the crystal may be unstable against one.", "The values with spin–orbit coupling rest on a further run, with no atom moved and the spins started along c. All the others leave it out.", "The hull is built from a list of measured and predicted phases of these elements, in the same method. Most of those were relaxed by a learned potential and then loosely by DFT, which in a few left the potential's cell as it was.", "The energies of the metals with a U, and of O₂, F₂ and Cl₂, each have a shift that is fitted to measured formation enthalpies.", "A label such as O1 counts that element's sites, in the structure's order.", "The formation energy is relative to V's fitted energy, W's fitted energy and O₂'s fitted energy.", "Its gap is called direct or indirect in the zone of the magnetic cell, which is twice as large as the crystal's primitive cell and folds its bands.", "The formation energy isn't corrected for spin–orbit coupling.", "The gap in r²SCAN+U may be too narrow, but a U on Mo or W can also open a gap in a crystal that is really a metal.", "The magnetic orders were compared without spin–orbit coupling, which is strong on W, and can change which is lowest.", "r²SCAN+U can choose the wrong magnetic order, or give one to a crystal that really has none."], "caution": "Some of these results are doubtful; see the notes after them.", "values": {"formation_energy_eV_per_atom": -2.298, "energy_above_hull_meV_per_atom": 35, "band_gap_eV": 1.03, "gap_is_direct": false, "least_direct_gap_eV": 1.15, "density_g_per_cm3": 7.61, "volume_Å3_per_atom": 10.86, "magnetic_order": "antiferromagnetic", "kind_of_order_is_decided_in_this_method": true, "net_moment_μB_per_formula_unit": 0.0, "band_gap_with_spin_orbit_eV": 1.03, "dimensions_of_bonding": 3, "is_polar": false, "nearest_neighbours_Å": {"W–O": 1.84, "V–O": 1.97}, "neighbours": {"V": "6 O at 1.97 to 2.09 Å [VO₆ octahedron, angles 81 to 102°]", "W": "6 O at 1.84 to 2.10 Å [WO₆ octahedron, uneven bonds, angles 78 to 106°]", "O1": "1 W at 1.92 Å and 2 V at 1.98 and 2.04 Å", "O2": "1 W at 1.84 Å and 2 V at 2.08 and 2.09 Å", "O3": "2 W at 1.97 and 2.10 Å and 1 V at 1.99 Å", "O4": "1 V at 1.97 Å and 2 W at 2.03 and 2.06 Å"}, "shortest_distances_of_other_pairs_Å": {"V–V": 2.99, "W–W": 3.14, "V–W": 3.5}, "lowest_mixture_of_other_formulas": [{"formula": "V2WO6", "space_group": "P4_2/mnm", "share_of_atoms": 0.75, "formation_energy_eV_per_atom": -2.421, "structure_is_from": "the Materials Project"}, {"formula": "WO2", "space_group": "P4_2/mnm", "share_of_atoms": 0.25, "formation_energy_eV_per_atom": -1.988, "structure_is_from": "the Materials Project"}], "energy_above_that_mixture_meV_per_atom": 15}, "structure": {"cell": {"a": 4.61, "b": 5.147, "c": 5.496, "alpha": 88.43, "beta": 90.14, "gamma": 89.74}, "sites": [["V", "2i", -0.0075, 0.2546, 0.1525], ["W", "2i", 0.4984, 0.7566, 0.3334], ["O", "2i", 0.2255, 0.5899, 0.1257], ["O", "2i", 0.2298, 0.0967, 0.8717], ["O", "2i", 0.2743, 0.0787, 0.3769], ["O", "2i", 0.2853, 0.5924, 0.621]], "relaxed_in": "r²SCAN+U (U = 1 eV on V and 3 eV on W)", "before_relaxation": {"source": "a calculated one from the Open Quantum Materials Database", "space_group": "P-1", "cell": {"a": 4.678, "b": 4.99, "c": 5.765, "alpha": 89.79, "beta": 89.3, "gamma": 89.84}, "sites": [["V", "2i", 0.0003, 0.2487, 0.1586], ["W", "2i", 0.4946, 0.7501, 0.325], ["O", "2i", 0.2448, 0.6018, 0.1229], ["O", "2i", 0.2487, 0.1008, 0.878], ["O", "2i", 0.2793, 0.0667, 0.399], ["O", "2i", 0.2823, 0.5662, 0.6046]]}}, "notes_on_the_results": {"notes": ["Through its 6 O, V shares edges with 2 V, and corners with 8 W. Through its 6 O, W shares edges with 2 W, and corners with 8 V.", "The crystal lies 35 meV per atom above another structure of this formula, one built by analogy with a form of CrWO₄, in space group Cmmm. That structure has a formation energy of −2.332 eV per atom and 10.9 Å³ per atom, and is listed with 6 atoms in its primitive cell. On its own mesh of k-points, that structure's gap is 0.3 eV in r²SCAN+U (a full calculation may find another magnetic order, and a gap that differs by about 1 eV).", "Occupations of the d shells' natural orbitals, out of 1 for each spin, with U = 1 eV on V and 3 eV on W: V, majority 0.98, 0.97, 0.28, 0.20, 0.17 and minority 0.21, 0.19, 0.11, 0.07, 0.06; W, majority 0.95, 0.39, 0.35, 0.33, 0.29 and minority 0.36, 0.34, 0.27, 0.24, 0.18.", "The electrons with a U may settle in several states, and this is the lowest that a search found in this cell.", "A U works against bonds between atoms of Mo or W, and favours moments in their place. In our tests the U stretched the Mo–Mo pairs of four halides 0.6 to 0.7 Å beyond their measured lengths, which r²SCAN alone missed by 0.2 to 0.3. It stretched two other crystals' by 0.2, and left several as they were. In this crystal, atoms of Mo or W have moments, and their polyhedra share edges or faces. Not all such neighbours really bond. But if these do, their moments, their couplings and the gap may be false, and a form with shorter bonds may be more stable. An oxide may also seem much more stable than it is: of 36 with such moments, the U lowered the energy above the hull in 28, and by over 100 meV per atom in 11."]}, "run_times": {"relaxation_and_ground_state": ["The learned potential PET-OMat, first guess at the structure, which DFT may not use (12 atoms): 7 s on 4 vCPUs (AMD EPYC).", "r²SCAN+U single point, 3 runs (12 atoms): from 12 s (144 k-points, light settings) to 22 s (72 k-points, spin-polarised) on 4 vCPUs (AMD EPYC), summing to 55 s.", "r²SCAN+U single point, 33 runs (spin-polarised): from 7 s (24 atoms, 24 k-points, light settings) to 47 s (48 atoms, 36 k-points, light settings) on 16 vCPUs (AMD EPYC), summing to 9.9 min.", "r²SCAN+U search for the lowest filling of the orbitals, 2 runs (spin-polarised, light settings): 22 s (24 atoms, 12 k-points) and 1.8 min (12 atoms, 24 k-points) on 4 vCPUs (AMD EPYC).", "r²SCAN+U relaxation, 4 runs (spin-polarised): from 23 s (12 atoms, 320 k-points, 2 steps) to 50 s (12 atoms, 144 k-points, 13 steps) on 16 vCPUs (AMD EPYC), summing to 2.0 min.", "r²SCAN+U single point with band energies, 4 runs (24 atoms, spin-polarised): from 11 s (24 k-points, bands at 14 k-points) to 51 s (160 k-points, bands at 101 k-points) on 16 vCPUs (AMD EPYC), summing to 2.5 min.", "r²SCAN+U+SOC single point with band energies (24 atoms, 24 k-points, bands at 14 k-points): 2.0 min on 16 vCPUs (AMD EPYC).", "Together these used 4.6 vCPU-hours."]}}